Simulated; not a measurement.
{"formula": "Rb2YPuO6", "space_group": "Fm-3m", "property": "lattice thermal conductivity", "of": {"temperature_K": 300}, "method": {"name": "the phonons' Boltzmann equation with three-phonon, four-phonon and isotope scattering but none by spins, and wave-like tunnelling between branches, on forces from r²SCAN", "program": "The DFT code, phono3py 4.13 and FourPhonon 1.3, with our own scripts for the force constants", "known_error": "In our test of r²SCAN near 300 K on 44 crystals that are bonded in three dimensions, it lay typically 13% above single crystals' measured values and 50% above polycrystals', and one in ten was off by a factor of 2. None of those was a metal or a magnet, or held hydrogen."}, "notes": ["The crystal is taken as perfectly ordered, and any mixing of its elements on one kind of site, as in a solid solution, would usually lower the conductivity, and greatly if their masses differ widely.", "The conductivity is a mean over directions, for the perfect lattice as it is at 0 K, whether or not that survives to this temperature.", "The force constants were fitted to the forces in 26 randomly displaced supercells, with Born charges found by perturbation theory with PBEsol+U, on the crystal as relaxed in that, with a U of 4 eV on Pu.", "The strongest bonds set the cubic forces' share, which says little of a loosely held atom.", "The carriers' medians are weighted by the heat that each mode carries, and that of the free path needn't be the product of the other two. These medians follow whichever modes still carry the heat, so more scattering can raise them.", "Branches are counted from the lowest at each wavevector.", "The phonons' mesh has 729 wavevectors, and a listed mode's share of the heat is that of all its equivalent wavevectors together. The modes nearest Γ also stand for the longer waves that the mesh misses, so their shares, and those of the lowest frequencies, depend on the mesh.", "Tunnelling between branches is in the conductivity, and is left out of the shares of the heat and of the medians.", "The heat capacity and the diffusivity too are the vibrations' alone.", "Pu is taken as one isotope, and the defects that radioactive decay leaves in a real crystal, which lower its conductivity, are left out.", "Wavevectors q are in the reciprocal axes of the conventional cell.", "The vibrations are calculated without spin–orbit coupling, which can shift them with such heavy atoms.", "We haven't tested the vibrations of any compound of Np, Pu, Am or Cm against measurement.", "The remaining notes are on the crystal's structure and ground state.", "A partly filled 5f shell has several states in r²SCAN, and a calculation can end in one that is up to 0.1 eV per atom above the lowest, with another gap and another ranking of the magnetic orders.", "r²SCAN puts the filled 5f levels of plutonium too high and the empty ones too low, so the real gap may be much wider than r²SCAN's, as it was by 1.5 to 2 eV in our tests of three dioxides.", "With spin–orbit coupling a gap in r²SCAN is usually too narrow, so it needn't be nearer the real one than the gap without.", "r²SCAN can choose the wrong magnetic order, or give one to a crystal that really has none."], "caution": "The crystal's structure or ground state is in some doubt; see the notes after the results.", "structure": {"cell": {"a": 8.568}, "sites": [["Rb", "8c", 0.25, 0.25, 0.25], ["Y", "4a", 0, 0, 0], ["Pu", "4b", 0.5, 0.5, 0.5], ["O", "24e", 0.2653, 0, 0]], "relaxed_in": "r²SCAN", "starting_structure": "a calculated one from the Alexandria database"}, "values": {"conductivity_W_per_m_K": 6.8, "isotopically_pure_conductivity_W_per_m_K": 6.8, "conductivity_in_100_nm_grains_W_per_m_K": 4.9, "frequency_below_which_heat_is_carried_in_100_nm_grains_cm-1": {"50%": 86, "90%": 315}, "percent_of_heat_by_the_lowest_three_branches_in_100_nm_grains": 55, "lattice_thermal_diffusivity_mm2_per_s": 3.0, "isochoric_heat_capacity_MJ_per_m3_K": 2.24, "heat_carriers": {"median_free_path_nm": 30, "median_speed_km_per_s": 2.5, "median_lifetime_ps": 12, "percent_of_heat_capacity_that_carries_half_the_heat": 2.4}, "frequency_below_which_heat_is_carried_cm-1": {"50%": 74, "90%": 203}, "percent_of_heat_by_frequency_cm-1": {"0 to 50": 31, "50 to 100": 35, "100 to 150": 20, "150 to 200": 4, "200 to 250": 1, "250 to 300": 1, "300 to 350": 4, "over 350": 5}, "percent_of_heat_by_branch": {"1": 25, "2": 20, "3": 21, "4": 0, "5": 1, "6": 1, "7 to 30": 33}, "modes_that_carry_the_most_heat": [{"branch": 3, "at": "q = (1/9, 1/9, 1/9)", "equivalent_wavevectors": 8, "frequency_cm-1": 40, "speed_km_per_s": 5.2, "lifetime_ps": 33, "percent_of_heat": 7.1}, {"branch": 3, "at": "q = (2/9, 2/9, 0)", "equivalent_wavevectors": 12, "frequency_cm-1": 65, "speed_km_per_s": 4.8, "lifetime_ps": 15, "percent_of_heat": 3.3}, {"branch": 3, "at": "q = (2/9, 0, 0)", "equivalent_wavevectors": 6, "frequency_cm-1": 50, "speed_km_per_s": 5.2, "lifetime_ps": 20, "percent_of_heat": 2.9}, {"branch": 2, "at": "q = (1/3, 1/9, 1/9)", "equivalent_wavevectors": 24, "frequency_cm-1": 44, "speed_km_per_s": 3.0, "lifetime_ps": 20, "percent_of_heat": 2.9}, {"branch": 1, "at": "q = (1/3, 1/9, 1/9)", "equivalent_wavevectors": 24, "frequency_cm-1": 43, "speed_km_per_s": 2.9, "lifetime_ps": 20, "percent_of_heat": 2.9}, {"branch": 2, "at": "q = (1/9, 1/9, 1/9)", "equivalent_wavevectors": 8, "frequency_cm-1": 26, "speed_km_per_s": 3.3, "lifetime_ps": 31, "percent_of_heat": 2.8}, {"branch": 1, "at": "q = (1/9, 1/9, 1/9)", "equivalent_wavevectors": 8, "frequency_cm-1": 26, "speed_km_per_s": 3.3, "lifetime_ps": 31, "percent_of_heat": 2.8}, {"branch": 3, "at": "q = (1/3, 1/9, 1/9)", "equivalent_wavevectors": 24, "frequency_cm-1": 75, "speed_km_per_s": 4.2, "lifetime_ps": 9.0, "percent_of_heat": 2.6}], "heat_capacity_weighted_anharmonic_linewidth_percent_of_frequency": 1.6, "cubic_forces_at_classical_thermal_displacements_percent_of_harmonic": 15, "four_phonon_percent_of_heat_carrying_phonons_scattering": 11, "tunnelling_percent_of_conductivity": 3}, "ground_state": {"method": "r²SCAN", "program": "dft", "energy_above_hull_meV_per_atom": 0, "magnetic_order": "antiferromagnetic"}, "notes_on_the_results": {"notes": ["The forces are those of the antiferromagnetic state that was calculated, at 0 K. Its spins then have less symmetry than the crystal, so the fit averages the force constants over their domains, and misses the harmonic forces by 1.2%. Heat that the spins carry is left out, and so is their scattering of phonons. That scattering would lower the lattice's part, above all where the spins are disordered. In our test at 300 K, MnF₂, MnO and MnTe, and NiO and Fe₂O₃ with a U, came out at 0.7 to 1.4 times their measured conductivities, but Cr₂O₃ at 3.4 times.", "The conductivity would be 17% higher without four-phonon scattering, and 1% higher in the relaxation-time approximation.", "Our own correction for the longest sound waves, which phono3py's mesh samples poorly, gives 10% of the conductivity.", "The grains' walls are taken to scatter every phonon. The conductivity in grains includes 0.23 W/(m K) of tunnelling, which was calculated again with the walls' scattering added to the modes' widths.", "Tunnelling isn't calculated again for the mean values without four-phonon scattering and with one isotope of each element, but is held at 0.23 W/(m K).", "By the fitted force constants, the lowest optical mode at Γ is 110 cm⁻¹, with 100% of its kinetic energy on Rb; and the lowest mode of the waves that double the cell, at X, is 84 cm⁻¹, moving the atoms mostly across the wavevector, with 63% of its kinetic energy on Pu, 17% on O and 13% on Y. A mode can be low because its atoms are heavy, so these shares needn't show which atom is held most loosely.", "A separate calculation of its harmonic spectrum, by frozen waves, found no imaginary mode at its own wavevectors.", "The remaining notes are on the crystal's structure and ground state.", "The ground state's moments on plutonium are the spins alone, without the orbital moments that spin–orbit coupling brings. The real moments on plutonium, and their order, may be quite different, or they may vanish."]}, "run_times": {"this_property": ["Drawing of randomly displaced supercells: 1 s on 4 vCPUs (AMD EPYC).", "r²SCAN single point, 28 runs (spin-polarised): from 85 s (80 atoms, 2 k-points) to 8.0 min (100 atoms, 6 k-points) on 16 vCPUs, summing to 86 min.", "r²SCAN single point, 2 runs (60 atoms, 2 k-points, spin-polarised): 1.9 min each on 4 vCPUs (Intel Xeon).", "PBEsol+U single point, 5 runs (20 atoms, spin-polarised): from 13 s (25 k-points, light settings) to 45 s (108 k-points) on 4 vCPUs (Intel Xeon), summing to 2.0 min.", "PBEsol+U search for the lowest filling of the orbitals, 2 runs (20 atoms, 16 k-points, spin-polarised, light settings): 11 to 43 s each on 4 vCPUs (Intel Xeon).", "PBEsol+U relaxation (20 atoms, 32 k-points, spin-polarised, 4 steps): 82 s on 4 vCPUs (Intel Xeon).", "PBEsol+U single point with band energies, 2 runs (20 atoms, 108 k-points, spin-polarised): 26 s (bands at 27 k-points) and 39 s (bands at 39 k-points) on 16 vCPUs (Intel Xeon).", "PBEsol+U single point with band energies (20 atoms, 108 k-points, bands at 11 k-points, spin-polarised): 53 s on 4 vCPUs (Intel Xeon).", "PBEsol+U DFPT permittivity and Born charges with their ground state (20 atoms, 49 k-points, 128-point k-mesh for the field's response in a reduced basis, spin-polarised): 3.9 min on 16 vCPUs (Intel Xeon).", "phono3py and FourPhonon, phonon Boltzmann transport with three-phonon scattering and randomly sampled four-phonon processes, after a fit of force constants to given forces (10 atoms, 729 three-phonon q-points): 46 s on 16 vCPUs (AMD EPYC).", "Together these used 25 vCPU-hours."]}}